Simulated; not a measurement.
{"formula": "CsIrO4", "space_group": "C2/c", "property": "spin–orbit splittings at the band edges", "method": {"name": "r²SCAN with spin–orbit coupling", "program": "dft", "known_error": "In our tests on 11 semiconductors with no atom heavier than tellurium, r²SCAN's split-off energies were typically 5% under the measured ones (in Carrier and Wei, arXiv:cond-mat/0403409), while its gaps are usually too narrow, and its spin splittings have had only one test against measurement (Sakano et al., arXiv:1205.3005)."}, "notes": ["The bands, and so the gap, were made self-consistent with spin–orbit coupling, with no atom moved.", "The crystal has an inversion, which with time reversal keeps every level twofold, so no band's spins are split.", "Coordinates of k are in the reciprocal axes of the conventional cell."], "caution": "The crystal's structure or ground state is in some doubt; see the notes after the results.", "structure": {"cell": {"a": 6.848, "b": 11.673, "c": 6.22, "beta": 105.41}, "sites": [["Cs", "4e", 0, 0.1715, 0.25], ["Ir", "4e", 0, 0.4993, 0.25], ["O", "8f", 0.0025, 0.3923, 0.5284], ["O", "8f", 0.2569, 0.4633, 0.3243]], "relaxed_in": "r²SCAN", "starting_structure": "a calculated one from the Alexandria database"}, "values": {"r²SCAN_gap_without_the_coupling_eV": 0.76, "r²SCAN_gap_with_the_coupling_eV": 0.8, "valence_top_at": "near k = (0.33, 0.04, 0.4)", "conduction_bottom_at": "near k = (0.06, 0.98, −0.19)", "valence_spin_splitting_meV": 0, "valence_spin_splitting_coefficient_α_eV_Å": 0, "conduction_spin_splitting_meV": 0, "conduction_spin_splitting_coefficient_α_eV_Å": 0}, "ground_state": {"method": "r²SCAN", "program": "dft", "energy_above_hull_meV_per_atom": 19, "magnetic_order": "none"}, "notes_on_the_results": {"notes": ["Without the coupling, neither edge is a threefold level that lies clear of the other bands, so no split-off energy is given.", "The remaining notes are on the crystal's structure and ground state.", "In our tests on compounds of Rh, Ir, Pd, Pt or Au with oxygen or a halogen, so narrow a gap in r²SCAN was typically 45 to 65% narrower than HSE06's, which may itself be too wide."]}, "run_times": {"this_property": ["r²SCAN+SOC single point with band energies (12 atoms, 80 k-points, with a search for the band edges over many further k-points): 8 s on 16 vCPUs (AMD EPYC)."]}}